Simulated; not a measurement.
{"formula": "Co2Ni9Ir", "space_group": "P4/mmm", "property": "relaxed structure and formation energy", "method": {"name": "r²SCAN", "program": "dft", "known_error": "On magnetic metals in our tests, it missed measured formation enthalpies by 0.08 eV per atom and volumes by 2% on average. Its competing phases and elements may have used any of our builds. Put on one zero, their energies agreed within 0.13 meV per atom in nine of ten, but about one magnetic run in fifty ended in another state."}, "notes": ["A learned potential took the relaxation's first steps, and DFT finished it. No distortion of lower symmetry was looked for, except any that an order of spins or orbitals brings, so the crystal may be unstable against one.", "The values with spin–orbit coupling rest on a further run, with no atom moved and the spins started along c. All the others leave it out.", "The hull is built from a list of measured and predicted phases of these elements, in the same method. Most of those were relaxed by a learned potential and then loosely by DFT, which in a few left the potential's cell as it was.", "In our tests the cohesive energies of 22 transition metals missed by 0.4 eV per atom on average, and a compound carries its elements' errors in proportion.", "The states at the Fermi level are averaged over about 0.1 eV.", "A label such as Ni1 counts that element's sites, in the structure's order.", "The formation energy is relative to ferromagnetic fcc Co (lower in r²SCAN than its usual form), ferromagnetic fcc Ni and fcc Ir.", "Our list of phases has no other structure of this formula, so none was compared.", "r²SCAN puts the magnetic metals Cr, Fe and Co too low in energy beside many of their compounds, so one that has been made can seem unstable, most of all where that element is among its competing phases. In our tests, the formation energies of CoSb, Co₂P, Zr₂Co, HfCo₂, FeGe, FeSi and Cr₃Si lay about 0.1 to 0.2 eV per atom above measured ones, but those of Pt's alloys with Cr or Fe (CrPt₃, FePt, FePt₃ and Fe₃Pt) lay about as far below.", "The magnetic orders were compared without spin–orbit coupling, which is strong on Ir, and can change which is lowest.", "r²SCAN can give a metal moments that are too large, or that the real one lacks, and can choose the wrong order."], "values": {"formation_energy_eV_per_atom": 0.021, "energy_above_hull_meV_per_atom": 33, "cohesive_energy_eV_per_atom": 4.85, "band_gap_eV": 0.0, "states_at_fermi_level_per_eV_per_atom": 1.13, "unenhanced_sommerfeld_coefficient_mJ_per_K2_per_mol_of_atoms": 2.65, "density_g_per_cm3": 10.56, "volume_Å3_per_atom": 10.98, "magnetic_order": "ferromagnetic", "kind_of_order_is_decided_in_this_method": true, "net_moment_μB_per_formula_unit": 11.51, "formation_energy_with_spin_orbit_eV_per_atom": 0.019, "band_gap_with_spin_orbit_eV": 0.0, "states_at_fermi_level_with_spin_orbit_per_eV_per_atom": 1.14, "dimensions_of_bonding": 3, "is_polar": false, "nearest_neighbours_Å": {"Co–Ni": 2.45, "Ni–Ni": 2.45, "Ni–Ir": 2.52}, "neighbours": {"Co": "12 Ni (4 at 2.45, 4 at 2.46 and 4 at 2.52 Å) [cuboctahedron]", "Ni1": "4 Ir at 2.52 Å and 8 Ni at 2.55 Å [cuboctahedron]", "Ni2": "4 Co at 2.45 Å and 8 Ni (4 at 2.46 and 4 at 2.52 Å) [cuboctahedron]", "Ni3": "8 Ni (4 at 2.45 and 4 at 2.46 Å) and 4 Co at 2.52 Å [cuboctahedron]", "Ni4": "8 Ni (2 at 2.45, 4 at 2.52 and 2 at 2.55 Å), 2 Co at 2.46 Å and 2 Ir at 2.55 Å [cuboctahedron]", "Ir": "12 Ni (4 at 2.52 and 8 at 2.55 Å) [cuboctahedron]"}, "shortest_distances_of_other_pairs_Å": {"Co–Co": 3.35, "Co–Ir": 3.51, "Ir–Ir": 3.56}, "lowest_mixture_of_other_formulas": [{"formula": "CoNi8", "space_group": "I4/mmm", "share_of_atoms": 0.643, "formation_energy_eV_per_atom": -0.007, "structure_is_from": "Alexandria"}, {"formula": "CoNi", "space_group": "Pmma", "share_of_atoms": 0.191, "formation_energy_eV_per_atom": -0.024, "structure_is_from": "our own calculations"}, {"formula": "NiIr", "space_group": "I4_1/amd", "share_of_atoms": 0.167, "formation_energy_eV_per_atom": -0.021, "structure_is_from": "Alexandria"}], "energy_above_that_mixture_meV_per_atom": 33}, "structure": {"cell": {"a": 3.564, "c": 10.375}, "sites": [["Co", "2g", 0, 0, 0.3386], ["Ni", "1c", 0.5, 0.5, 0], ["Ni", "2e", 0, 0.5, 0.5], ["Ni", "2h", 0.5, 0.5, 0.337], ["Ni", "4i", 0, 0.5, 0.1752], ["Ir", "1a", 0, 0, 0]], "relaxed_in": "r²SCAN", "before_relaxation": {"source": "a calculated one from the Alexandria database", "space_group": "P4/mmm", "cell": {"a": 3.562, "c": 10.663}, "sites": [["Co", "2g", 0, 0, 0.3374], ["Ni", "1c", 0.5, 0.5, 0], ["Ni", "2e", 0, 0.5, 0.5], ["Ni", "2h", 0.5, 0.5, 0.337], ["Ni", "4i", 0, 0.5, 0.1744], ["Ir", "1a", 0, 0, 0]]}}, "run_times": {"relaxation_and_ground_state": ["The learned potential PET-OMat, first guess at the structure, which DFT may not use (12 atoms): 8 s on 4 vCPUs (Intel Xeon).", "r²SCAN single point, 32 runs (12 atoms): from 19 s (324 k-points, light settings) to 80 s (324 k-points, spin-polarised, light settings) on 4 vCPUs, summing to 19 min.", "r²SCAN single point, 17 runs (spin-polarised): from 12 s (12 atoms, 726 k-points) to 1.9 min (24 atoms, 200 k-points, light settings) on 16 vCPUs, summing to 13 min.", "r²SCAN relaxation, 5 runs (spin-polarised): from 18 s (12 atoms, 288 k-points, 6 steps) to 39 s (24 atoms, 144 k-points, 5 steps) on 16 vCPUs, summing to 2.2 min.", "r²SCAN single point with band energies (12 atoms, 784 k-points, bands at 164 k-points, spin-polarised): 29 s on 16 vCPUs (Intel Xeon).", "r²SCAN single point with density of states (12 atoms, 128 k-points, 1,024-point k-mesh for the density of states, spin-polarised): 13 s on 16 vCPUs (Intel Xeon).", "r²SCAN+SOC single point with density of states (12 atoms, 128 k-points, 1,024-point k-mesh for the density of states): 39 s on 16 vCPUs (AMD EPYC).", "Together these used 5.7 vCPU-hours."]}}